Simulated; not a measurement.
{"formula": "YMoN3", "space_group": "C2/c", "property": "surface energy and band edges", "of": {"face": "(1 1 0)", "termination": "N (out of MoN), with Mo (out of MoN) at 1.67 Å and 2 N at 1.84 Å beneath it as cut"}, "method": {"name": "r²SCAN on a slab", "program": "dft"}, "notes": ["The cut isn't flat, but goes round some atoms.", "The slab is bare and stoichiometric. A learned potential (PET-OMat) chose its cut and starting positions, from which r²SCAN relaxed it, with its middle held.", "The remaining notes are on the crystal's structure and ground state.", "The gap in r²SCAN is typically 20 to 30% too narrow, by our tests."], "caution": "Some of these results are doubtful; see the notes after them.", "values": {"surface_energy_J_per_m2": null, "ionisation_energy_eV": null, "electron_affinity_eV": null}, "structure": {"cell": {"a": 10.927, "b": 9.396, "c": 6.2, "beta": 110.74}, "sites": [["Y", "4e", 0, 0.0872, 0.25], ["Y", "4e", 0, 0.6981, 0.25], ["Mo", "8f", 0.2097, 0.4078, 0.2358], ["N", "8f", 0.1107, 0.1116, 0.6523], ["N", "8f", 0.1344, 0.2415, 0.1517], ["N", "8f", 0.1417, 0.4952, 0.4529]], "relaxed_in": "r²SCAN", "starting_structure": "a calculated one from the Materials Project", "slab": {"atoms": 40, "thickness_A": 13.8, "surface_cell": {"a": 6.2, "b": 7.21, "gamma": 74.4}}}, "ground_state": {"method": "r²SCAN", "program": "dft", "energy_above_hull_meV_per_atom": 0, "magnetic_order": "none"}, "notes_on_the_results": {"notes": ["More than 3.5 Å below the face, neighbouring atoms move 0.7 Å against each other as the slab relaxes, so it may no longer be a piece of this crystal. So its figures are unreliable, and none is given as a value.", "The cut breaks 13.9 Y–N (2.29 to 2.50 Å) bonds per nm², besides 4.6 Y–N (3.33 Å) contacts, for the two new faces together."], "on_the_method": {"known_error": "None applies, since it gives no value."}}, "run_times": {"this_property": ["The learned potential PET-OMat, first guess at the structure, which DFT may not use (20 atoms): 10 s on 4 vCPUs (AMD EPYC).", "The learned potential PET-OMat, screening and relaxations of candidate slabs, 3 runs (at most 128 atoms): from 2.6 min (1 face) to 13 min (14 faces) on 16 vCPUs (AMD EPYC), summing to 18 min.", "r²SCAN relaxation in a fixed cell, 9 runs (cell with vacuum): from 20 s (40 atoms, 9 k-points, 8 steps) to 54 s (100 atoms, 6 k-points, 4 steps) on 16 vCPUs (AMD EPYC), summing to 5.5 min.", "r²SCAN single point, 10 runs (cell with vacuum): from 12 s (40 atoms, 9 k-points) to 46 s (100 atoms, 8 k-points) on 16 vCPUs (AMD EPYC), summing to 3.3 min.", "r²SCAN single point, 6 runs: from 12 s (20 atoms, 45 k-points) to 35 s (40 atoms, 4 k-points, cell with vacuum) on 4 vCPUs (AMD EPYC), summing to 2.3 min.", "r²SCAN single point with band energies, 4 runs (cell with vacuum): from 30 s (60 atoms, 9 k-points, bands at 20 k-points) to 90 s (100 atoms, 8 k-points, bands at 17 k-points) on 16 vCPUs (AMD EPYC), summing to 3.2 min.", "r²SCAN single point with band energies, 2 runs (20 atoms, bands at 1 k-point): 10 s (36 k-points) and 10 s (30 k-points) on 4 vCPUs (AMD EPYC).", "HSE06 single point with band energies (20 atoms, 36 k-points, bands at 5 k-points): 26 s on 16 vCPUs (AMD EPYC).", "HSE06 single point, 4 runs (4 k-points, cell with vacuum): from 6.9 min (40 atoms) to 15 min (60 atoms) on 16 vCPUs (AMD EPYC), summing to 44 min.", "Together these used 20 vCPU-hours.", "These runs were for 5 cuts of its faces together."]}}